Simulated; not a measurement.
{"formula": "Ru", "space_group": "P6_3/mmc", "property": "thermal expansion", "method": {"name": "the quasi-harmonic approximation to first order (Grüneisen's relation), by finite displacements in r²SCAN", "program": "The DFT code for the forces and stresses, with our own scripts for the phonons and their sums", "known_error": "In our test of r²SCAN on 24 metals, mostly elements, the mean coefficient near 300 K was typically 10% from the measured one, and nine in ten were within 27%, while along an axis r²SCAN and PBEsol differed by up to 7 × 10⁻⁶/K in seven metals, and by 17 in a layered one."}, "notes": ["The phonons are frozen waves at 4 special wavevectors, in supercells of up to 8 atoms, with the crystal pulled and pushed by up to 0.8%.", "The modes and the stiffness are kept as at 0 K, so above 300 K a real crystal's coefficient usually rises further than these do.", "The full quasi-harmonic approximation, which lets the crystal soften as it swells, is no surer than the first order. Here it takes each frequency as a straight line in the strain, which raised its value by 1 to 8% in our test on seven cubic crystals.", "In our test, a finer set of wavevectors typically moved the Grüneisen parameter of a group of modes by under 0.1, but by up to 0.4, and its mean frequency by up to 6%.", "In a metal the axes are much less sure than their mean.", "Left out are defects, melting and other changes of phase, and any anharmonicity beyond the modes' shift with strain.", "The electrons are smeared by 0.25 eV, which weakens any anomaly that comes from the Fermi surface.", "A mean coefficient is over the directions, and at one temperature unless a range is named. The bulk moduli are Reuss's bound. Those at 0 and 300 K are the static lattice's at those temperatures' volumes, so they have only the softening that comes from swelling. The modes are grouped by frequency, and their Grüneisen parameters are weighted by heat capacity. Those, the thermal pressures and any compliances are at the volume of 0 K with zero-point motion, and the mean coefficient is the thermal pressure over three times the modulus there."], "structure": {"cell": {"a": 2.704, "c": 4.261}, "sites": [["Ru", "2c", "1/3", "2/3", 0.25]], "relaxed_in": "r²SCAN", "starting_structure": "a measured one from the Crystallography Open Database"}, "values": {"mean_linear_expansion_at_300_K_1e-6_per_K": 6.2, "expansion_by_axis_at_300_K_1e-6_per_K": {"a": 6.0, "b": 6.0, "c": 6.6}, "thermal_pressure_by_axis_at_300_K_MPa_per_K": {"a": 6.0, "b": 6.0, "c": 6.7}, "compliances_at_0_K_per_TPa": {"S11 + S12": 1.43, "S13": -0.38, "S33": 1.67}, "mean_linear_expansion_by_temperature_1e-6_per_K": {"100 K": 3.4, "200 K": 5.6, "300 K": 6.2, "400 K": 6.4, "500 K": 6.6, "700 K": 6.7, "1000 K": 6.9, "1300 K": 7.0}, "mean_linear_expansion_from_300_to_1000_K_1e-6_per_K": 6.7, "fully_quasi_harmonic_expansion_at_300_K_1e-6_per_K": 6.4, "electrons_part_of_expansion_1e-6_per_K": 0.1, "mean_gruneisen_parameter_at_300_K": 2.14, "mean_frequency_by_third_of_the_modes_cm-1": {"lowest": 149, "middle": 208, "highest": 243}, "gruneisen_parameter_by_third_of_the_modes": {"lowest": 2.0, "middle": 2.1, "highest": 2.4}, "part_of_mean_expansion_by_third_of_the_modes_1e-6_per_K": {"lowest": 1.9, "middle": 2.0, "highest": 2.2}, "thermal_pressure_at_300_K_MPa_per_K": 6.2, "zero_point_swelling_percent_of_volume": 0.29, "volume_at_300_K_Å3_per_atom": 13.58, "density_at_300_K_g_per_cm3": 12.36, "static_bulk_modulus_GPa": 337, "bulk_modulus_at_0_K_GPa": 333, "bulk_modulus_at_300_K_GPa": 328, "heat_capacity_at_constant_pressure_at_300_K_J_per_K_mol_atoms": 23.9, "specific_heat_at_300_K_J_per_g_K": 0.236, "electrons_part_of_heat_capacity_J_per_K_mol_atoms": 0.5}, "measured": ["The measured bulk modulus is 314 GPa, with C12 taken from the literature, at room temperature, from elastic constants by picosecond acoustics, on a single crystal (Balugani, thesis, 2021).", "The measured heat capacity is 24.1 J/(K·mol of atoms), at 298.15 K, from a thermochemical table (quoted by the CRC Handbook of Chemistry and Physics, 2000).", "Measured: bulk modulus 320.8 GPa (hcp).", "Measured: bulk modulus 319.1 GPa (hcp, powder, 300 K, XRD compression curve to 151 GPa).", "Measured: bulk modulus 320.8 GPa (300 K).", "Measured: density 12.45 g/cm³ (cph, 293 K).", "Measured: density 12.41 g/cm³ (hexagonal, 293 K).", "Measured: density 12.1 g/cm³ (hexagonal, 293 K).", "Measured: heat capacity 24.1 J/(mol K) (hcp, at 0 or 20 C, source inconsistent).", "Measured: heat capacity 23.3 J/(mol K), or 23.3 J/(K·mol of atoms) (cph, 273 K).", "Measured: heat capacity 24.06 J/(mol K), or 24.06 J/(K·mol of atoms) (hcp, 298 K).", "Measured: linear thermal expansion coefficient 6.7 10⁻⁶/K (polycrystal, 273 to 373 K).", "Measured: linear thermal expansion coefficient 6.7 10⁻⁶/K (hcp, in the basal plane, 300 K).", "Measured: linear thermal expansion coefficient 8.6 10⁻⁶/K (hexagonal, along c, 298 K).", "Measured: linear thermal expansion coefficient 6.4 10⁻⁶/K (hcp).", "Measured: linear thermal expansion coefficient 8.7 10⁻⁶/K (along c, 300 K).", "Measured: linear thermal expansion coefficient 6.4 10⁻⁶/K (298 K).", "Measured: linear thermal expansion coefficient 8.8 10⁻⁶/K (hexagonal, along c, 323 K).", "Measured: volume 13.57 Å³/atom (diffraction)."], "ground_state": {"method": "r²SCAN", "program": "dft", "energy_above_hull_meV_per_atom": 0, "magnetic_order": "none"}, "notes_on_the_results": {"notes": ["The wavevectors were chosen by the learned potentials PET-OMAD and PET-MAD, which give 5.7 and 8.0 × 10⁻⁶/K for the mean coefficient, on structures that the potentials relaxed and DFT didn't. In our tests such a set typically missed a denser one's mean coefficient by 1%, and one time in ten by 4%, and an axis by three times as much.", "No mode at these wavevectors has a negative Grüneisen parameter.", "In DFT the crystal passes our test of stability at the wavevectors that give these numbers, near the volume that zero-point motion gives it. It is stable throughout the zone in the learned potentials PET-OMAD, PET-MAD and PET-OMat, on structures that the potentials relaxed and DFT didn't.", "A separate calculation of its harmonic spectrum, by frozen waves, found no imaginary mode at its own wavevectors."]}, "run_times": {"this_property": ["The learned potential PET-OMAD, relaxation, and quasi-harmonic phonons in supercells (2-atom unit cell): 26 s on 4 vCPUs (Intel Xeon).", "The learned potential PET-MAD, relaxation, and quasi-harmonic phonons in supercells (2-atom unit cell): 34 s on 4 vCPUs (Intel Xeon).", "The learned potential PET-OMat, relaxation, and quasi-harmonic phonons in supercells (2-atom unit cell): 23 s on 4 vCPUs (Intel Xeon).", "r²SCAN single point, 34 runs: from 4 s (2 atoms, 10,000 k-points) to 48 s (8 atoms, 252 k-points) on 4 vCPUs, summing to 15 min.", "Together these used 64 vCPU-minutes."]}}